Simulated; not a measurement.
{"property": "energy of a planar fault", "host": "Y", "host_structure": "hcp", "fault": "I1 stacking fault on (0 0 0 1)", "series": ["The I1 stacking fault on (0 0 0 1) in hcp crystals", "Planar faults in hcp Y"], "definition": "The energy is the excess over the perfect crystal, for each unit of the fault's area. A negative energy means that the faulted crystal lies below the perfect one.", "method": "r²SCAN, with plane waves and PAW, in a periodic cell of 9 atoms with no vacuum, and one fault in its 26 Å. The stacking defines the structure, so none was searched for. The atoms and the cell relaxed along the normal, keeping the threefold symmetry. The plane waves faded out smoothly about a cutoff of 300 eV, with Gaussian smearing of 0.2 eV, and energies are taken to zero width. It was relaxed on 17×17×3 (generalised) k-points, and its energy is on 30×30×6 (generalised). r²SCAN gives the perfect crystal a moment of up to 0.64 μB an atom, though it isn't a magnet, so every run was without spin. PBEsol, RPBE and LDA repeated it as single points on r²SCAN's structures, at 300, 300 and 300 eV. The structures were scaled by 0.978 for PBEsol, 1.006 for RPBE and 0.963 for LDA, which brings the pure host to that functional's own volume. There is no spin–orbit coupling, and no vibration or temperature. Neighbours are listed out to 4.34 Å, or to 1.22 times the nearest one's distance if that is more.", "known_errors": "Against measured intrinsic faults in eight fcc metals, three of them from compilations, the median error was 7% (11 mJ/m²) in r²SCAN, 9% in PBEsol and 21% in RPBE. Other stackings weren't checked, nor any hcp metal but Co. Cells half as long again moved 14 faults' energies by 1.2 mJ/m² (0.5%) on average, and at most by 9 (2.5%). A metal's expansion is an estimate, corrected by the finer mesh's stress and a guessed stiffness, and can differ by 0.05 Å from its relaxed structure's.", "fault_energy_mJ_per_m2": {"r2SCAN": 63.6, "PBEsol": 16.1, "RPBE": 45.5, "LDA": -9.2}, "agreement": "The methods disagree on the sign. They span 72.8, or 217% of their mean size.", "at_the_fault_r2SCAN": {"energy_for_each_cell_of_the_plane_meV": 46.6, "area_of_that_cell_ang2": 11.74, "on_the_coarser_mesh_mJ_per_m2": 63.6, "expansion_along_the_normal_ang": 0.06, "before_relaxing_mJ_per_m2": 65.6, "layers_by_cubic_or_hexagonal_stacking": "hhhhchhhh", "nearest_inequivalent_atoms": [{"element": "Y", "height_ang": -2.89, "stacking": "hexagonal", "neighbours_ang": "3 Y at 3.554, 3 Y at 3.589, 6 Y at 3.682"}, {"element": "Y", "height_ang": 0.0, "stacking": "cubic", "neighbours_ang": "6 Y at 3.589, 6 Y at 3.682"}]}, "perfect_crystal_r2SCAN": {"space_group": "P6_3/mmc (194)", "unstrained_cell_to_which_the_indices_refer": {"a_ang": 3.682, "b_ang": 3.682, "c_ang": 5.712, "alpha": 90.0, "beta": 90.0, "gamma": 120.0}, "bulk_modulus_at_fixed_shape_and_sites_GPa": 40, "atoms": [{"element": "Y", "neighbours_ang": "6 Y at 3.561, 6 Y at 3.682"}]}, "structure_r2SCAN": {"space_group": "R-3m (166)", "cell_ang": [[3.682, 0.0, 0.0], [1.841, 3.189, 0.0], [-1.841, 1.063, 25.764]], "atoms_ang": ["Y 0.000 0.000 -0.030", "Y 3.682 2.126 2.826", "Y 1.841 3.189 5.685", "Y 3.682 2.126 8.533", "Y 1.841 3.189 11.425", "Y 1.841 1.063 14.316", "Y 1.841 3.189 17.164", "Y 1.841 1.063 20.023", "Y 1.841 3.189 22.879"]}, "run_times": ["r²SCAN relaxation of the perfect crystal, in the DFT code (2 atoms): 30 s on 8 vCPUs (AMD EPYC).", "r²SCAN relaxation of a fault, with single points of it and of the perfect crystal, in the DFT code (9 atoms): 62 s on 16 vCPUs (AMD EPYC).", "PBEsol search for the perfect crystal's volume, in the DFT code (2 atoms): 18 s on 8 vCPUs (Intel Xeon).", "PBEsol single points on r²SCAN's structures, in the DFT code (9 atoms): 38 s on 16 vCPUs (Intel Xeon).", "RPBE search for the perfect crystal's volume, in the DFT code (2 atoms): 19 s on 8 vCPUs (Intel Xeon).", "RPBE single points on r²SCAN's structures, in the DFT code (9 atoms): 25 s on 16 vCPUs (Intel Xeon).", "LDA search for the perfect crystal's volume, in the DFT code (2 atoms): 19 s on 8 vCPUs (Intel Xeon).", "LDA single points on r²SCAN's structures, in the DFT code (9 atoms): 44 s on 16 vCPUs (Intel Xeon)."]}